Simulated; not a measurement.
{"property": "how strain changes a point defect's energies", "host": "WC-type TaN", "formula": "TaN", "defect": "Zr on a site of Ta", "symbol": "Zr_Ta", "method": "Plane-wave PAW DFT, in a supercell of 96 sites with 5×5×4 k-points, Methfessel–Paxton smearing of 0.2 eV and the defect's own symmetry, at 0 K and without vibrations, dispersion or spin–orbit coupling. It started on that site and was rattled and relaxed, and no other site was searched. PBEsol relaxed the atoms to 0.005 eV/Å without strain, and to 0.01 at each strain of the series. r²SCAN and RPBE each moved the atoms again, without strain. Each method has its own lattice and elastic constants, and its cutoff's middle is 510 eV in PBEsol, 570 eV in r²SCAN and 510 eV in RPBE. Each relaxed cell was searched for lower electronic states of that symmetry. A strained one starts from the unstrained structure and magnetic order, so another form may come lower under strain. Dipoles come from the stress less the perfect supercell's, averaged over the defect's own symmetry.", "known_error": "On about 4×4×4 k-points the main method (PBEsol, or RPBE in Fe, Co and Ni) missed 63 measured volumes of solutes and vacancies in elemental metals by just over 25% of their mean size on average, with every clear sign right, which narrowly fails a mark that was set beforehand. It was worst in iron and for both vacancies that were checked, whose contractions came out about twice the measured ones. No compound was checked. The series' departures from straight lines depend on the k-mesh, and are unsure.", "definitions": "Strain and stress are positive in tension. The conventional cell's a lies along x and its b in the plane of x and y, and tensors are listed as xx, yy, zz, yz, xz and xy. The elastic dipole is minus the formation energy's slope in the strain, with the atoms' chemical potentials fixed. The relaxation volume is that energy's slope in the pressure, where 1 Å³ is 6.24 meV/GPa. It's the crystal's change of volume at a fixed number of sites. An atom's listed neighbours are only its nearest, and may leave out bonds that are over about a tenth longer. Under biaxial strain the crystal is a film on the named plane with a free face, and under uniaxial stress a bar along the named direction with free sides, both by linear elasticity.", "notes": ["In this host the slopes under biaxial strain or uniaxial stress may depend on the k-mesh. In three of eight repeats on a finer k-mesh in non-cubic metals, a single defect's slope under biaxial strain or uniaxial stress moved by 12 to 17%, while its volume held.", "In r²SCAN the program doubted the state or energy of the defect (carriers_across_gap).", "In RPBE the program doubted the state or energy of the defect (carriers_across_gap).", "At some strains the program doubted the state or energy of the defect (carriers_across_gap)."], "host_crystal": {"space_group": "P-6m2", "a_b_c_Å": {"PBEsol": [2.924, 2.924, 2.871], "r²SCAN": [2.936, 2.936, 2.885], "RPBE": [2.964, 2.964, 2.913]}, "volume_per_atom_Å3": {"PBEsol": 10.63, "r²SCAN": 10.77, "RPBE": 11.08}, "bulk_modulus_GPa": {"PBEsol": 359, "r²SCAN": 356, "RPBE": 319}, "elastic_constants_in_PBEsol_GPa": {"C11": 666, "C12": 216, "C13": 156, "C33": 852, "C44": 254, "C66": 225}}, "structure_in_PBEsol": {"point_group_within_0.04_Å": "-6m2", "in_words": "One Zr has 6 N at 2.26 Å, and lies on a site of Ta, which in the perfect crystal has 6 neighbours at a mean 2.22 Å.", "nearest_atoms_Å": ["Zr 0.00 0.00 0.00", "N 0.00 1.72 -1.47", "N 1.49 -0.86 -1.47", "N -1.49 -0.86 -1.47", "N 0.00 1.72 1.47", "N 1.49 -0.86 1.47", "N -1.49 -0.86 1.47"]}, "Bader_charges_and_volumes_in_PBEsol": "Zr +1.66 e and 11.0 Å³; the perfect host's N -1.57 e and 9.6 Å³; the perfect host's Ta +1.57 e and 11.6 Å³", "elastic_dipole_eV": {"PBEsol": [6.6, 6.6, 5.4, 0.0, 0.0, 0.0], "r²SCAN": [7.6, 7.6, 6.1, 0.0, 0.0, 0.0], "RPBE": [6.5, 6.5, 5.6, 0.0, 0.0, 0.0]}, "relaxation_volume_Å3": {"PBEsol": 2.8, "r²SCAN": 3.2, "RPBE": 3.1}, "slopes_of_the_formation_energy": {"meV_per_%_of_biaxial_strain": {"(0 0 1)": {"PBEsol": -113, "r²SCAN": -131, "RPBE": -111}}, "meV_per_%_of_strain_under_uniaxial_stress": {"[1 0 0]": {"PBEsol": -40, "r²SCAN": -46, "RPBE": -39}}}, "agreement_of_the_methods": "Each of the defect's volumes and slopes has 3 methods. Of the 3 that aren't close to zero, they agree on every sign, and their range is a median 15% of the largest size.", "series_in_PBEsol": {"hydrostatic_pressure": {"volume_change_%": [-1.5, 0.0, 1.5], "pressure_GPa": [5.57, 0.0, -5.19], "defect": {"change_in_formation_energy_meV": [94, 0, -95], "mean_distance_from_Zr_to_its_6_nearest_N_Å": [2.25, 2.262, 2.274]}}, "biaxial_strain_on_(0 0 1)": {"strain_%": [-2.0, -1.0, 0.0, 1.0, 2.0], "stress_GPa": [-17.87, -8.59, 0.0, 7.93, 15.24], "volume_change_per_unit_strain": 1.63, "defect": {"change_in_formation_energy_meV": [222, 112, 0, -114, -230], "mean_distance_from_Zr_to_its_6_nearest_N_Å": [2.242, 2.252, 2.262, 2.273, 2.284]}}, "uniaxial_stress_along_[1 0 0]": {"strain_%": [-1.0, 0.0, 1.0], "stress_GPa": [-6.01, 0.0, 5.63], "volume_change_per_unit_strain": 0.58, "defect": {"change_in_formation_energy_meV": [42, 0, -38], "mean_distance_from_Zr_to_its_6_nearest_N_Å": [2.259, 2.262, 2.266]}}}, "run_times": ["PBEsol relaxation, in the DFT code (96 atoms): 53 s on 32 vCPUs (Intel Xeon).", "PBEsol relaxation and search for lower states of the perfect supercell, in the DFT code (96 atoms): 102 s on 32 vCPUs (AMD EPYC).", "PBEsol relaxation and search for lower states, in the DFT code (96 atoms): 674 s on 32 vCPUs (AMD EPYC 9755).", "PBEsol relaxations and searches for lower states under strain of the perfect supercell, in the DFT code, 3 runs (96 atoms): 244 to 500 s each on 32 vCPUs (AMD EPYC).", "PBEsol relaxations and searches for lower states under strain, in the DFT code, 3 runs (96 atoms): 705 to 2,186 s each on 32 vCPUs (AMD EPYC, AMD EPYC 9755).", "r²SCAN relaxation and search for lower states of the perfect supercell, in the DFT code (96 atoms): 177 s on 32 vCPUs (AMD EPYC).", "r²SCAN relaxation and search for lower states, in the DFT code (96 atoms): 762 s on 32 vCPUs (Intel Xeon).", "RPBE relaxation and search for lower states of the perfect supercell, in the DFT code (96 atoms): 99 s on 32 vCPUs (AMD EPYC).", "RPBE relaxation and search for lower states, in the DFT code (96 atoms): 1,428 s on 32 vCPUs (Intel Xeon)."]}